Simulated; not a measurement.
{"formula": "AgBi5Te8", "space_group": "F-43m", "property": "relaxed structure and formation energy", "method": {"name": "r²SCAN+rVV10", "program": "dft"}, "notes": ["A learned potential took the relaxation's first steps, and DFT finished it. No distortion of lower symmetry was looked for, except any that an order of spins or orbitals brings, so the crystal may be unstable against one.", "The values with spin–orbit coupling rest on a further run, with no atom moved. All the others leave it out. In our tests on four compounds of Pb, formation energies lay 0.12 eV per atom below measured enthalpies on average without the coupling, and 0.03 below with it.", "The hull is built from a list of measured and predicted phases of these elements, in the same method. Most of those were relaxed by a learned potential and then loosely by DFT, which in a few left the potential's cell as it was.", "In our tests the cohesive energies of 22 transition metals missed by 0.4 eV per atom on average, and a compound carries its elements' errors in proportion.", "Without spin–orbit coupling, which lowers free atoms of Tl, Pb, Bi and Po, the cohesive energy is too high.", "A label such as Bi1 counts that element's sites, in the structure's order.", "The formation energy is relative to fcc Ag, rhombohedral Bi and trigonal Te.", "Our list of phases has no other structure of this formula, so none was compared.", "Its two gaps alone don't show whether spin–orbit coupling has inverted the bands.", "r²SCAN+rVV10 puts Cu's and Ag's filled d levels too high, so such a compound's gap is typically 0.6 to 1.1 eV too narrow, and can close.", "With spin–orbit coupling a gap in r²SCAN+rVV10 is usually too narrow, unless the bands are inverted, so it needn't be nearer the real one than the gap without."], "values": {"formation_energy_eV_per_atom": -0.158, "energy_above_hull_meV_per_atom": 90, "cohesive_energy_eV_per_atom": 2.72, "band_gap_eV": 1.0, "gap_is_direct": false, "least_direct_gap_eV": 1.16, "density_g_per_cm3": 6.87, "volume_Å3_per_atom": 37.54, "magnetic_order": "none", "formation_energy_with_spin_orbit_eV_per_atom": -0.083, "band_gap_with_spin_orbit_eV": 0.54, "least_direct_gap_with_spin_orbit_eV": 0.63, "dimensions_of_bonding": 3, "is_polar": false, "nearest_neighbours_Å": {"Ag–Te": 2.82, "Bi–Te": 2.98}, "neighbours": {"Ag": "4 Te at 2.82 Å [AgTe₄ tetrahedron]", "Bi1": "4 Te at 2.98 Å [BiTe₄ tetrahedron]", "Bi2": "6 Te (3 at 3.10 and 3 at 3.17 Å) [BiTe₆ octahedron, angles 83 to 93°]", "Te1": "4 Bi (1 at 2.98 and 3 at 3.17 Å)", "Te2": "1 Ag at 2.82 Å and 3 Bi at 3.10 Å"}, "lowest_mixture_of_other_formulas": [{"formula": "Bi2Te3", "space_group": "R-3m", "share_of_atoms": 0.893, "formation_energy_eV_per_atom": -0.268, "structure_is_from": "the Materials Project"}, {"formula": "Ag2Te", "space_group": "P2_1/c", "share_of_atoms": 0.107, "formation_energy_eV_per_atom": -0.081, "structure_is_from": "the Materials Project"}], "energy_above_that_mixture_meV_per_atom": 90}, "structure": {"cell": {"a": 12.811}, "sites": [["Ag", "4a", 0, 0, 0], ["Bi", "4c", 0.25, 0.25, 0.25], ["Bi", "16e", 0.6308, 0.6308, 0.6308], ["Te", "16e", 0.3843, 0.3843, 0.3843], ["Te", "16e", 0.8728, 0.8728, 0.8728]], "relaxed_in": "r²SCAN+rVV10", "before_relaxation": {"source": "a calculated one from the Alexandria database", "space_group": "F-43m", "cell": {"a": 12.975}, "sites": [["Ag", "4a", 0, 0, 0], ["Bi", "4c", 0.25, 0.25, 0.25], ["Bi", "16e", 0.6307, 0.6307, 0.6307], ["Te", "16e", 0.3843, 0.3843, 0.3843], ["Te", "16e", 0.8719, 0.8719, 0.8719]]}}, "notes_on_the_results": {"notes": ["Through its 4 Te, Ag shares corners with 12 Bi. Through its 4 Te, Bi1 shares corners with 12 Bi (Bi–Te–Bi 120°). Through its 6 Te, Bi2 shares edges with 6 Bi, and corners with 3 Ag and 3 Bi (Bi–Te–Bi 120°).", "No moments survive from a start with parallel spins.", "The band gap is indirect, from W to X. At their nearest, the two edges' k-points lie 0.25 Å⁻¹ apart. The least direct gap lies at X."], "on_the_method": {"known_error": "On compounds with a large volume per atom in our tests, it missed measured formation enthalpies by 0.06 eV per atom and volumes by 1.7% on average. Its competing phases and elements may have used any of our builds. Put on one zero, their energies agreed within 0.13 meV per atom in nine of ten, but about one magnetic run in fifty ended in another state."}}, "run_times": {"relaxation_and_ground_state": ["The learned potential PET-MAD, first guess at the structure, which DFT may not use (14 atoms): 10 s on 4 vCPUs (AMD EPYC).", "r²SCAN+rVV10 single point, 2 runs (14 atoms, 16 k-points): 11 s and 18 s (spin-polarised) on 4 vCPUs (AMD EPYC).", "r²SCAN+rVV10 relaxation (14 atoms, 16 k-points, 6 steps): 26 s on 4 vCPUs (AMD EPYC).", "r²SCAN+rVV10 relaxation (14 atoms, 4×4×4 k-mesh, 2 steps): 8 s on 16 vCPUs (AMD EPYC).", "r²SCAN+rVV10 single point with band energies, 2 runs (14 atoms, 16 k-points): 11 s (bands at 22 k-points) and 19 s (bands at 32 k-points) on 16 vCPUs (AMD EPYC).", "r²SCAN+rVV10+SOC single point with band energies, 2 runs (14 atoms, 16 k-points): 18 s (with a search for the band edges over many further k-points) and 19 s (bands at 9 k-points) on 16 vCPUs (AMD EPYC).", "Together these used 24 vCPU-minutes."]}}